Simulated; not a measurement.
{"formula": "InGa2Sn3", "space_group": "Pn-3m", "property": "electric field gradients and quadrupole couplings", "method": {"name": "r²SCAN", "program": "dft", "known_error": "In our tests on 74 crystals, 83 quadrupole couplings of various elements lay typically 10% from the measured ones, and within 25% four times in five, though small ones can be far off."}, "notes": ["The gradients are for atoms at rest. Vzz is the tensor's principal value of largest size. A coupling is the size of eQVzz/h, for the isotope's tabulated quadrupole moment Q (Stone, IAEA, INDC(NDS)-0833, 2021).", "Spin–orbit coupling is left out, which can move the gradients at and beside In and Sn. In our tests it moved some heavy elements' by next to nothing, and Bi's in Bi₂Se₃ by over half.", "The remaining notes are on the crystal's structure and ground state.", "r²SCAN puts grey tin, the reference for Sn, about 0.1 eV per atom too far below white tin, the metal (against the real difference in Mehl et al., arXiv:2010.07168). So a metal's formation energy can be about 0.1 eV too high for each Sn atom, as our fit to measured intermetallics also finds, with a wide scatter. That changes its energy above the hull only where elemental Sn is a competing phase."], "caution": "Some of these results are doubtful; see the notes after them.", "structure": {"origin_choice": 2, "cell": {"a": 6.819}, "sites": [["In", "2a", 0.25, 0.25, 0.25], ["Ga", "4b", 0, 0, 0], ["Sn", "6d", 0.25, 0.75, 0.75]], "relaxed_in": "r²SCAN", "starting_structure": "a calculated one from the Alexandria database"}, "values": {"sites": {"In": {"Vzz_1e21_V_per_m2": 0.0}, "Ga": {"Vzz_1e21_V_per_m2": -0.08, "asymmetry": 0.0, "Vzz_axis": "along ⟨111⟩ (towards a neighbouring In)", "isotope": "69Ga", "quadrupole_coupling_size_MHz": 0.329, "highest_NQR_line_MHz": 0.165}, "Sn": {"Vzz_1e21_V_per_m2": null}}}, "ground_state": {"method": "r²SCAN", "program": "dft", "energy_above_hull_meV_per_atom": 162, "magnetic_order": "none"}, "notes_on_the_results": {"notes": ["In 10²¹ V/m², Vzz comes out as −0.77 (asymmetry 0.00) at Sn. That isn't given as a value, since it changes much with the k-points.", "Among the atoms of Ga, Vzz lies along 4 different directions.", "By Löwdin's projections, Ga's p orbital along the axis of Vzz holds 0.73 electrons, and the two across it 0.70 each on average. These counts move charge from anions to cations, so they compare only between sites with like neighbours, and to about 0.03 electron. In our tests an imbalance of under 0.2 electron followed the gradient poorly."]}, "run_times": {"this_property": ["r²SCAN single point with electric field gradients, 2 runs (12 atoms): 15 s (250 k-points) and 34 s (686 k-points) on 4 vCPUs.", "r²SCAN single point (12 atoms, 250 k-points): 20 s on 4 vCPUs (AMD EPYC).", "Together these used 4.6 vCPU-minutes."]}}